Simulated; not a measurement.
{"formula": "MnSb2F12", "space_group": "P-1", "property": "band gap and magnetic moments under pressure", "method": {"name": "r²SCAN+U+rVV10 (U = 1.7 eV on Mn), from cells of slightly less and more volume with the shape and atoms relaxed, at 0 K", "program": "dft", "known_error": "In our tests of r²SCAN on nine mostly stiff crystals without moments, the gap's dE/d ln V was on average 1.0 eV from the measured one and its dE/dP 7 meV per GPa, though a soft crystal's error per GPa can be many times that, and those tests say nothing of a magnet's slopes."}, "notes": ["Its molecules, chains or layers are only weakly bound to one another, so the modulus, and any slope per GPa, is rough.", "The slopes leave out spin–orbit coupling, which can change them.", "The remaining notes are on the crystal's structure and ground state.", "In our tests on five chlorides and bromides, the gap in r²SCAN with a U was up to 1.5 eV too narrow. We have tested no fluoride, whose gap may be several eV too narrow.", "r²SCAN+U+rVV10 can choose the wrong magnetic order, or give one to a crystal that really has none."], "values": {"gap_slope_with_pressure_meV_per_GPa": -80.6, "gap_slope_with_log_volume_eV": 2.02, "least_direct_gap_slope_with_log_volume_eV": 1.99, "log_moment_slope_with_log_volume": 0.0, "hydrostatic_bulk_modulus_GPa": 25.0}, "structure": {"cell": {"a": 4.988, "b": 5.497, "c": 8.547, "alpha": 74.42, "beta": 89.86, "gamma": 63.13}, "sites": [["Mn", "1a", 0, 0, 0], ["Sb", "2i", 0.2569, 0.5153, 0.7292], ["F", "2i", 0.0337, 0.2583, 0.4536], ["F", "2i", -0.0037, 0.7292, 0.8657], ["F", "2i", 0.0651, 0.2728, 0.7939], ["F", "2i", 0.4473, 0.7432, 0.7125], ["F", "2i", 0.4737, 0.7334, 0.0646], ["F", "2i", 0.4651, 0.7369, 0.3706]], "relaxed_in": "r²SCAN+U+rVV10 (U = 1.7 eV on Mn)", "starting_structure": "a measured one from the Crystallography Open Database"}, "ground_state": {"method": "r²SCAN+U+rVV10", "program": "dft", "energy_above_hull_meV_per_atom": 0, "band_gap_eV": 3.5, "band_gap_with_spin_orbit_eV": 3.5, "magnetic_order": "antiferromagnetic"}, "notes_on_the_results": {"notes": ["With 2% less and more volume (steps of 0.02 in ln V), and the shape and atoms relaxed, in the same magnetic order, the pressure changes by +0.54 and −0.46 GPa, which is a bulk modulus of 25.0 GPa. Each 1% of volume changes a by 0.44%, b by 0.23% and c by 0.35%, and the angles too.", "The r²SCAN+U+rVV10 gap changes by −41 meV when squeezed and by +40 meV when stretched, so dE/d ln V is 2.02 eV and dE/dP is −80.6 meV per GPa.", "The least direct gap changes by −41 meV when squeezed and by +39 meV when stretched, so its dE/d ln V is 1.99 eV and its dE/dP is −79.5 meV per GPa.", "The integral of the spin density's size, which is 0.33 μB per atom, changes by 0.00% when squeezed and by 0.00% when stretched, so d ln m/d ln V is 0.00.", "The remaining notes are on the crystal's structure and ground state.", "Its volume ends 7% smaller than in the measured structure from which it began. The calculation leaves out thermal and zero-point expansion."]}, "run_times": {"this_property": ["r²SCAN+U+rVV10 relaxation in a fixed cell, 11 runs (30 atoms, 112 k-points, spin-polarised): from 36 s (1 step) to 73 s (5 steps) on 16 vCPUs (AMD EPYC), summing to 11 min.", "r²SCAN+U+rVV10 single point with band energies, 3 runs (30 atoms, 112 k-points, bands at 76 k-points, spin-polarised): 38 to 57 s each on 16 vCPUs, summing to 2.2 min.", "Together these used 3.6 vCPU-hours."]}}